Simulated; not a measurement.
{"formula": "Cu3Al14Se24", "space_group": "Cm", "property": "relaxed structure and formation energy", "method": {"name": "r²SCAN", "program": "dft", "known_error": "On compounds other than oxides and halides in our tests, it missed measured formation enthalpies by 0.06 eV per atom and volumes by 1.6% on average. Its competing phases and elements may have used any of our builds. Put on one zero, their energies agreed within 0.13 meV per atom in nine of ten, but about one magnetic run in fifty ended in another state."}, "notes": ["A learned potential took the relaxation's first steps, and DFT finished it. No distortion of lower symmetry was looked for, except any that an order of spins or orbitals brings, so the crystal may be unstable against one.", "The hull is built from a list of measured and predicted phases of these elements, in the same method. Most of those were relaxed by a learned potential and then loosely by DFT, which in a few left the potential's cell as it was.", "In our tests the cohesive energies of 22 transition metals missed by 0.4 eV per atom on average, and a compound carries its elements' errors in proportion.", "The states at the Fermi level are averaged over about 0.1 eV.", "A label such as Cu1 counts that element's sites, in the structure's order.", "The formation energy is relative to fcc Cu, fcc Al and trigonal Se.", "Our list of phases has no other structure of this formula, so none was compared.", "The relaxed crystal is itself among the listed phases, one from the Materials Project."], "caution": "Some of these results are doubtful; see the notes after them.", "values": {"formation_energy_eV_per_atom": -0.826, "energy_above_hull_meV_per_atom": 70, "cohesive_energy_eV_per_atom": 3.82, "band_gap_eV": 0.0, "states_at_fermi_level_per_eV_per_atom": 0.23, "unenhanced_sommerfeld_coefficient_mJ_per_K2_per_mol_of_atoms": 0.55, "density_g_per_cm3": 4.7, "volume_Å3_per_atom": 21.24, "magnetic_order": "antiferromagnetic", "kind_of_order_is_decided_in_this_method": true, "net_moment_μB_per_formula_unit": 0.0, "dimensions_of_bonding": 3, "is_polar": true, "nearest_neighbours_Å": {"Cu–Se": 2.32, "Al–Se": 2.36}, "neighbours": {"Cu1, Cu2 and Cu3": "4 Se at 2.32 to 2.44 Å [CuSe₄ tetrahedron, angles 104 to 114°]", "Al1, Al3, Al4, Al6, Al8, Al9, Al10 and Al11": "6 Se at 2.47 to 2.64 Å [AlSe₆ octahedron, angles 81 to 96°]", "Al2, Al5 and Al7": "4 Se at 2.36 to 2.50 Å [AlSe₄ tetrahedron, angles 106 to 115°]", "Se1, Se3, Se5, Se9, Se11, Se16 and Se18": "1 Cu at 2.39 to 2.44 Å and 3 Al at 2.49 to 2.56 Å", "Se2, Se6, Se7, Se10, Se12, Se13 and Se15": "4 Al at 2.42 to 2.64 Å", "Se4 and Se17": "3 Al at 2.36 to 2.59 Å", "Se8 and Se14": "1 Cu at 2.32 to 2.35 Å and 2 Al at 2.47 to 2.51 Å"}, "shortest_distances_of_other_pairs_Å": {"Al–Al": 3.52}, "lowest_mixture_of_other_formulas": [{"formula": "CuAl5Se8", "space_group": "C2", "share_of_atoms": 0.939, "formation_energy_eV_per_atom": -0.935, "structure_is_by_analogy": true}, {"formula": "Se", "share_of_atoms": 0.037}, {"formula": "CuAlSe2", "space_group": "I-42d", "share_of_atoms": 0.024, "formation_energy_eV_per_atom": -0.753, "structure_is_from": "the Materials Project"}], "energy_above_that_mixture_meV_per_atom": 70}, "structure": {"cell": {"a": 12.791, "b": 7.46, "c": 18.252, "beta": 90.31}, "sites": [["Cu", "2a", 0, 0, 0], ["Cu", "2a", 0.3258, 0, 0.3378], ["Cu", "2a", 0.6649, 0, 0.6743], ["Al", "2a", 0.1705, 0, 0.5492], ["Al", "2a", 0.3188, 0, 0.0848], ["Al", "2a", 0.3351, 0, 0.7119], ["Al", "2a", 0.6548, 0, 0.0371], ["Al", "2a", 0.6593, 0, 0.4201], ["Al", "2a", 0.8316, 0, 0.214], ["Al", "2a", 0.9875, 0, 0.754], ["Al", "2a", 0.9927, 0, 0.3714], ["Al", "4b", 0.0699, 0.2387, 0.213], ["Al", "4b", 0.2468, 0.2554, 0.8796], ["Al", "4b", 0.4082, 0.2382, 0.5481], ["Se", "2a", 0.1504, 0, 0.292], ["Se", "2a", 0.1731, 0, 0.7972], ["Se", "2a", 0.3281, 0, 0.469], ["Se", "2a", 0.3308, 0, 0.9556], ["Se", "2a", 0.4902, 0, 0.6261], ["Se", "2a", 0.4998, 0, 0.1307], ["Se", "2a", 0.6571, 0, 0.2872], ["Se", "2a", 0.673, 0, 0.8013], ["Se", "2a", 0.8199, 0, 0.9619], ["Se", "2a", 0.8381, 0, 0.4646], ["Se", "2a", 0.99, 0, 0.1336], ["Se", "2a", 0.9955, 0, 0.6191], ["Se", "4b", 0.0723, 0.2321, 0.4643], ["Se", "4b", 0.0852, 0.2593, 0.9574], ["Se", "4b", 0.2338, 0.2691, 0.132], ["Se", "4b", 0.2509, 0.235, 0.6285], ["Se", "4b", 0.4124, 0.2316, 0.7998], ["Se", "4b", 0.412, 0.2627, 0.2928]], "relaxed_in": "r²SCAN", "before_relaxation": {"source": "a calculated one from the Materials Project", "space_group": "Cm", "cell": {"a": 12.919, "b": 7.502, "c": 18.457, "beta": 90.13}, "sites": [["Cu", "2a", 0, 0, 0], ["Cu", "2a", 0.331, 0, 0.3343], ["Cu", "2a", 0.6645, 0, 0.6692], ["Al", "2a", 0.1724, 0, 0.545], ["Al", "2a", 0.3289, 0, 0.0819], ["Al", "2a", 0.3327, 0, 0.7062], ["Al", "2a", 0.6625, 0, 0.0355], ["Al", "2a", 0.6639, 0, 0.4172], ["Al", "2a", 0.8388, 0, 0.2111], ["Al", "2a", 0.9921, 0, 0.7515], ["Al", "2a", 0.9975, 0, 0.3693], ["Al", "4b", 0.0769, 0.2381, 0.2111], ["Al", "4b", 0.2439, 0.2605, 0.877], ["Al", "4b", 0.4101, 0.2378, 0.5449], ["Se", "2a", 0.156, 0, 0.2903], ["Se", "2a", 0.1753, 0, 0.7952], ["Se", "2a", 0.3309, 0, 0.4653], ["Se", "2a", 0.3313, 0, 0.9518], ["Se", "2a", 0.4898, 0, 0.6232], ["Se", "2a", 0.509, 0, 0.1292], ["Se", "2a", 0.6641, 0, 0.2843], ["Se", "2a", 0.6652, 0, 0.7978], ["Se", "2a", 0.8226, 0, 0.9577], ["Se", "2a", 0.8425, 0, 0.4619], ["Se", "2a", 0.9972, 0, 0.1321], ["Se", "2a", 0.998, 0, 0.6159], ["Se", "4b", 0.0751, 0.2326, 0.4618], ["Se", "4b", 0.0849, 0.2624, 0.9568], ["Se", "4b", 0.2417, 0.2688, 0.1297], ["Se", "4b", 0.2514, 0.2367, 0.6238], ["Se", "4b", 0.4091, 0.2333, 0.7951], ["Se", "4b", 0.4183, 0.2624, 0.2904]]}}, "notes_on_the_results": {"notes": ["Through its 4 Se, Cu1 shares corners with 10 Al. Through its 4 Se, Cu2 shares corners with 12 Al. Through its 4 Se, Cu3 shares corners with 11 Al. Through its 4 to 6 Se, each Al shares edges with 0 to 6 Al, and corners with 0 to 3 Cu and 3 to 12 Al (Al–Se–Al 118 to 125°).", "DFT often gives a metal weak moments that the real one lacks, so this one's may not be real.", "Its Fermi level lies about 0.4 eV below a gap of about 1.0 eV, with 6 holes between them for every 82 atoms."]}, "run_times": {"relaxation_and_ground_state": ["The learned potential PET-MAD, first guess at the structure, which DFT may not use (41 atoms): 17 s on 4 vCPUs (AMD EPYC).", "r²SCAN single point, 15 runs: from 29 s (41 atoms, 9 k-points, spin-polarised) to 13 min (82 atoms, 60 k-points, spin-polarised) on 16 vCPUs, summing to 46 min.", "r²SCAN relaxation (41 atoms, 42 k-points, spin-polarised, 5 steps): 3.1 min on 16 vCPUs (Intel Xeon).", "r²SCAN single point with band energies (82 atoms, 60 k-points, bands at 40 k-points, spin-polarised): 13 min on 16 vCPUs (Intel Xeon).", "Together these used 17 vCPU-hours."]}}